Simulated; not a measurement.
{"formula": "CaNiH4", "space_group": "Cmcm", "property": "relaxed structure and formation energy", "method": {"name": "r²SCAN", "program": "dft", "known_error": "On magnetic metals in our tests, it missed measured formation enthalpies by 0.08 eV per atom and volumes by 2% on average. Its competing phases and elements may have used any of our builds. Put on one zero, their energies agreed within 0.13 meV per atom in nine of ten, but about one magnetic run in fifty ended in another state."}, "notes": ["A learned potential took the relaxation's first steps, and DFT finished it. No distortion of lower symmetry was looked for, except any that an order of spins or orbitals brings, so the crystal may be unstable against one.", "The hull is built from a list of measured and predicted phases of these elements, in the same method. Most of those were relaxed by a learned potential and then loosely by DFT, which in a few left the potential's cell as it was.", "In our tests the cohesive energies of 22 transition metals missed by 0.4 eV per atom on average, and a compound carries its elements' errors in proportion.", "The states at the Fermi level are averaged over about 0.1 eV.", "The formation energy leaves out zero-point energy, which matters with so much hydrogen.", "A label such as H1 counts that element's sites, in the structure's order.", "The formation energy is relative to fcc Ca, ferromagnetic fcc Ni and H₂ molecules.", "Our list of phases has no other structure of this formula, so none was compared.", "r²SCAN can give a metal moments that are too large, or that the real one lacks, and can choose the wrong order."], "structure": {"cell": {"a": 3.525, "b": 11.943, "c": 4.864}, "sites": [["Ca", "4c", 0, 0.3637, 0.25], ["Ni", "4c", 0, 0.0935, 0.25], ["H", "4a", 0, 0, 0], ["H", "4c", 0, 0.5874, 0.25], ["H", "8f", 0, 0.1857, 0.0167]], "relaxed_in": "r²SCAN", "before_relaxation": {"source": "a calculated one from the Alexandria database", "space_group": "Cmcm", "cell": {"a": 3.542, "b": 11.889, "c": 4.874}, "sites": [["Ca", "4c", 0, 0.3661, 0.25], ["Ni", "4c", 0, 0.0939, 0.25], ["H", "4a", 0, 0, 0], ["H", "4c", 0, 0.5879, 0.25], ["H", "8f", 0, 0.1867, 0.0181]]}}, "values": {"formation_energy_eV_per_atom": -0.441, "energy_above_hull_meV_per_atom": 0, "cohesive_energy_eV_per_atom": 3.12, "band_gap_eV": 0.0, "states_at_fermi_level_per_eV_per_atom": 0.05, "unenhanced_sommerfeld_coefficient_mJ_per_K2_per_mol_of_atoms": 0.11, "density_g_per_cm3": 3.33, "volume_Å3_per_atom": 8.53, "magnetic_order": "antiferromagnetic", "kind_of_order_is_decided_in_this_method": true, "net_moment_μB_per_formula_unit": 0.0, "dimensions_of_bonding": 3, "is_polar": false, "nearest_neighbours_Å": {"Ni–H": 1.58, "Ca–H": 2.27}, "neighbours": {"Ca": "13 H at 2.27 to 2.69 Å", "Ni": "6 H (2 at 1.58, 2 at 1.65 and 2 at 1.76 Å) [NiH₆ octahedron, uneven bonds, angles 87 to 95°]", "H1": "2 Ni at 1.65 Å (180° apart) and 4 Ca at 2.69 Å", "H2": "2 Ni at 1.76 Å (175° apart) and 3 Ca (2 at 2.50 and 1 at 2.67 Å)", "H3": "1 Ni at 1.58 Å and 3 Ca (2 at 2.27 and 1 at 2.41 Å)"}, "shortest_distances_of_other_pairs_Å": {"Ca–Ni": 3.05, "Ni–Ni": 3.3, "Ca–Ca": 3.53}, "lowest_mixture_of_other_formulas": [{"formula": "CaNi2H6", "space_group": "P6/mmm", "share_of_atoms": 0.5, "formation_energy_eV_per_atom": -0.325, "structure_is_by_analogy": true}, {"formula": "Ca2NiH6", "space_group": "I4/mmm", "share_of_atoms": 0.5, "formation_energy_eV_per_atom": -0.55, "structure_is_by_analogy": true}], "energy_above_that_mixture_meV_per_atom": -4}, "notes_on_the_results": {"notes": ["Through its 13 H, Ca shares faces with 4 Ca and 6 Ni, edges with 4 Ca and 1 Ni, and corners with 6 Ca. Through its 6 H, Ni shares faces with 6 Ca, an edge with 1 Ca, and corners with 4 Ni (Ni–H–Ni 175 to 180°).", "The relaxed crystal is itself among the listed phases, one from Alexandria.", "It has no gap, as the valence and conduction bands overlap, by at least 0.33 eV."]}, "run_times": {"relaxation_and_ground_state": ["The learned potential PET-OMat, first guess at the structure, which DFT may not use (12 atoms): 10 s on 4 vCPUs (Intel Xeon).", "r²SCAN single point, 7 runs (12 atoms): from 9 s (320 k-points, light settings) to 27 s (320 k-points, spin-polarised, light settings) on 4 vCPUs (Intel Xeon), summing to 1.7 min.", "r²SCAN single point, 9 runs (24 atoms): from 8 s (192 k-points, light settings) to 28 s (420 k-points, spin-polarised) on 16 vCPUs (Intel Xeon), summing to 2.3 min.", "r²SCAN relaxation, 4 runs: from 9 s (12 atoms, 384 k-points, 6 steps) to 47 s (24 atoms, 200 k-points, spin-polarised, 6 steps) on 16 vCPUs (Intel Xeon), summing to 80 s.", "r²SCAN single point with band energies, 2 runs (24 atoms, 420 k-points, spin-polarised): 22 s (bands at 21 k-points) and 53 s (bands at 328 k-points) on 16 vCPUs (Intel Xeon).", "Together these used 85 vCPU-minutes."]}}